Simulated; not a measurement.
{"material": "amorphous SiO₂/largely crystalline HfO₂ with an oxide layer of 75% Al and 25% Hg", "family": "dipole layers between amorphous silica and largely crystalline hafnia", "design": {"dopant": "Al", "codopant": "Hg", "share": 25}, "added_cations_1e14_per_cm2": {"Al": 5.44, "Hg": 1.81}, "method": "Learned potentials made this structure. NEP89 quenched the two films, and PET-MAD relaxed them, and then, with every mass set to 25 u, melted the middle of the stack at 5000 K, held it at 3200 K for 4.5 ps, cooled it to 1400 K in 9 ps and then to 100 K, and relaxed it. r²SCAN at 500 eV (PAW, Γ point, dipole correction) then relaxed it for up to 12 steps, towards 0.12 eV/Å. Atoms tagged 0 stayed where the potentials put them, and those tagged 2 moved as one body. The undoped stacks' and crystalline oxides' values were calculated beforehand in the DFT code, with the same PAW files. A threshold shift is the vacuum step of a blank, which is the same stack with a layer of HfO₂, less this stack's.", "check_against_measurements": "This method missed its check: for six elements, differences between mean shifts were 0.32 V off, where 0.25 was allowed and predicting no change gives 0.44. That supports a large change's direction, and not its size. The other quantities are unchecked. Measured with Al alone, in other stacks: +40 mV for each 10¹⁴/cm² (Suarez-Segovia et al., IEEE Electron Device Letters), and +0.12 V for 0.56 nm of its oxide (Zheng et al., IEEE Transactions on Electron Devices, 2022). No measured shift was compared for Hg.", "limits": "There is no silicon channel, gate metal or fixed charge, and the layer was put at the interface by hand. The potentials have no explicit long-range electrostatics. PET-MAD's energies favour large dipoles more than r²SCAN's do, so it probably exaggerates differences between layers. The slab's free faces can set its gap. The melt's height is fixed by an assumed volume for each oxide, which the added thickness mostly repeats.", "note": "This is one small glass. Its step scatters from glass to glass by 0.6 to 1.2 V, depending on the layer, so only the mean of many is a prediction. A state's shares are as the DFT code divides it among the atoms, and another division would give other shares.", "zero_of_the_shifts": "The blank only adds HfO₂ to HfO₂, which should shift nothing, yet its vacuum step lies 0.26 ± 0.05 V from that of the stack with no layer, for an unknown cause. So the zero of these shifts is unsure by about that much, and those from the blank were mostly more negative than the measured ones.", "threshold_shift_of_all_cells_V": {"mean": -0.363, "standard_error": 0.088, "cells": 101, "mean_from_the_stack_with_no_layer": -0.082}, "left_out_of_the_mean_because": "the gap was under 0.2 eV", "r2SCAN": {"vacuum_step_hafnia_less_silica_eV": -0.258, "slab_gap_eV": 0.031, "highest_filled_state_shares": {"Si": 0.0, "O": 0.93, "Hf": 0.04, "Al": 0.0, "Hg": 0.03}, "lowest_empty_state_shares": {"Si": 0.0, "O": 0.6, "Hf": 0.03, "Al": 0.0, "Hg": 0.36}, "threshold_shift_V": -0.903, "largest_force_left_eV_per_angstrom": 0.086, "dopants": {"Al": {"effective_coordination_number": 4.3, "oxygen_bond_angstrom": 1.799, "share_of_its_oxygens_on_Si": 0.33, "share_of_its_oxygens_on_Hf": 0.76}, "Hg": {"effective_coordination_number": 2.56, "oxygen_bond_angstrom": 2.201, "share_of_its_oxygens_on_Si": 0.17, "share_of_its_oxygens_on_Hf": 0.83}}, "Si_O_Si_bridges": 42, "oxygens_on_one_Si": 13, "O_O_bonds": 0}, "structure_from_the_learned_potentials": {"cell_angstrom": [10.5, 10.5, 29.0], "elements": "Si Si O O Si O Si O Si Si O O O O O O Si O O Si O O Si O O O O O Si O O O O Si O O Si Si O O Si O Si Si O O Si Si O O O O O O Si O O O O O O O Si O O Si O Si Si O O Si O O O O O O Hf O Hf O O O Hf O O O O O O O Hf O O Hf O O O Hf O Hf Hf Hf Hf O Hf O Hf Hf O Hf O O O O O Hf O O Hf Hf O O Hf Hf O O O O O O O O O Hf Hf O O O Hf O Hf Hf O Al O O O O Al Al O O O O Hg O O Hg Al Al Al", "tags": "0101000011100001110111100100111111100110000111000101011000111001111011102221111221112111112212221111212212212112212121122121211112111222112111121111111111111111111", "positions_angstrom": [[4.026, 0.804, 6.182], [8.748, 4.673, 10.33], [7.85, 9.579, 5.335], [8.075, 6.074, 9.923], [6.425, 9.243, 6.093], [7.815, 1.216, 8.549], [9.622, 6.257, 6.011], [5.628, 2.714, 8.829], [4.895, 7.942, 10.913], [2.849, 2.477, 10.866], [3.593, 3.726, 13.889], [0.784, 2.546, 5.491], [5.471, 4.987, 5.542], [0.204, 5.222, 5.31], [9.85, 6.064, 7.629], [6.098, 7.767, 9.802], [6.98, 2.162, 9.535], [1.913, 9.49, 9.216], [6.724, 6.075, 7.603], [6.632, 6.355, 9.216], [10.249, 4.494, 9.708], [3.707, 3.687, 10.267], [0.974, 10.348, 13.495], [9.876, 7.841, 5.664], [8.093, 5.905, 5.501], [5.292, 6.893, 12.098], [2.8, 4.302, 5.43], [1.184, 4.244, 7.503], [9.387, 5.326, 13.441], [6.741, 1.271, 10.873], [1.384, 6.591, 9.04], [2.16, 1.707, 9.597], [6.03, 8.199, 14.282], [4.747, 4.038, 9.112], [5.6, 5.233, 9.733], [3.598, 0.368, 7.715], [8.024, 10.09, 8.459], [2.022, 7.93, 9.834], [7.821, 5.673, 13.543], [4.524, 2.376, 6.025], [1.084, 0.961, 5.794], [5.212, 10.276, 5.709], [9.383, 9.387, 5.905], [0.554, 7.811, 12.69], [2.482, 9.995, 13.02], [3.731, 1.414, 11.708], [1.238, 4.073, 5.891], [2.177, 0.593, 8.504], [4.113, 4.438, 7.682], [4.76, 0.361, 13.94], [6.049, 7.687, 5.694], [1.468, 7.808, 11.361], [2.629, 0.649, 5.313], [8.205, 9.701, 10.026], [7.998, 0.244, 11.309], [6.734, 9.429, 7.695], [9.28, 9.691, 7.51], [1.032, 0.646, 7.381], [7.859, 3.481, 9.761], [1.612, 3.169, 11.565], [3.598, 7.588, 10.011], [10.432, 10.447, 5.212], [4.257, 4.004, 6.125], [1.084, 7.806, 14.281], [10.262, 3.898, 13.812], [5.198, 6.947, 13.723], [10.175, 6.484, 12.593], [0.467, 5.274, 8.523], [3.962, 0.038, 12.581], [10.475, 9.349, 12.676], [0.675, 10.099, 15.093], [6.55, 6.152, 6.008], [5.399, 9.815, 22.976], [7.865, 8.396, 21.633], [2.849, 9.938, 23.089], [0.925, 6.779, 19.332], [7.539, 4.341, 16.404], [0.087, 1.223, 21.049], [2.656, 2.784, 17.752], [10.372, 9.966, 23.132], [9.701, 1.392, 22.779], [1.681, 3.931, 16.155], [0.05, 8.305, 21.05], [6.948, 1.761, 17.321], [9.468, 4.729, 22.646], [7.248, 7.355, 16.966], [9.213, 1.527, 18.494], [6.495, 3.523, 19.05], [4.404, 3.942, 16.934], [3.963, 2.828, 19.38], [2.96, 6.596, 23.017], [7.889, 4.544, 21.462], [3.672, 4.928, 15.397], [0.464, 3.055, 22.926], [8.334, 6.422, 23.107], [6.62, 10.0, 21.406], [9.684, 5.609, 15.183], [8.399, 8.844, 18.908], [5.2, 5.131, 20.945], [7.814, 10.408, 17.656], [5.429, 1.34, 21.17], [8.196, 3.308, 17.916], [4.104, 8.278, 22.527], [1.794, 3.051, 21.4], [6.268, 7.763, 18.618], [2.617, 8.305, 21.113], [1.505, 10.002, 21.483], [9.049, 4.334, 11.874], [4.156, 1.092, 22.78], [10.328, 8.484, 18.864], [5.398, 8.396, 20.741], [9.526, 8.071, 22.684], [0.274, 6.481, 22.988], [4.17, 1.254, 17.271], [2.694, 4.843, 21.172], [2.447, 6.396, 16.226], [5.682, 1.782, 23.788], [5.54, 1.683, 18.874], [5.83, 9.604, 17.647], [8.551, 3.001, 23.488], [6.83, 6.37, 21.589], [4.692, 4.788, 18.966], [7.94, 0.912, 22.058], [3.444, 9.112, 15.851], [4.223, 4.979, 22.681], [10.37, 2.679, 12.187], [0.21, 4.79, 21.115], [5.587, 5.727, 14.786], [7.231, 6.436, 19.664], [3.38, 3.056, 22.85], [0.938, 10.068, 19.369], [9.638, 2.261, 15.815], [9.262, 1.266, 11.362], [5.452, 6.808, 22.964], [2.634, 1.187, 21.258], [1.587, 6.506, 21.419], [1.12, 5.72, 17.636], [1.257, 1.322, 17.39], [5.912, 4.334, 23.468], [6.886, 0.312, 19.528], [7.623, 6.116, 15.521], [1.365, 2.713, 19.396], [4.912, 10.336, 15.985], [6.741, 2.849, 22.548], [0.249, 7.611, 17.037], [7.46, 9.221, 14.225], [10.021, 4.392, 17.512], [3.602, 6.891, 14.011], [8.754, 8.17, 14.783], [7.105, 10.347, 15.56], [10.227, 8.546, 15.617], [0.369, 1.287, 19.118], [4.764, 6.589, 18.229], [2.645, 4.819, 18.502], [9.676, 9.905, 16.911], [0.649, 1.389, 13.419], [7.765, 2.212, 14.615], [7.666, 10.01, 12.678], [4.663, 9.415, 11.601], [5.486, 2.909, 13.765], [10.405, 3.935, 15.682], [2.635, 7.77, 15.16], [0.07, 0.821, 16.27]]}, "structure_after_r2SCAN": {"cell_angstrom": [10.5, 10.5, 29.0], "elements": "Si Si O O Si O Si O Si Si O O O O O O Si O O Si O O Si O O O O O Si O O O O Si O O Si Si O O Si O Si Si O O Si Si O O O O O O Si O O O O O O O Si O O Si O Si Si O O Si O O O O O O Hf O Hf O O O Hf O O O O O O O Hf O O Hf O O O Hf O Hf Hf Hf Hf O Hf O Hf Hf O Hf O O O O O Hf O O Hf Hf O O Hf Hf O O O O O O O O O Hf Hf O O O Hf O Hf Hf O Al O O O O Al Al O O O O Hg O O Hg Al Al Al", "tags": "0101000011100001110111100100111111100110000111000101011000111001111011102221111221112111112212221111212212212112212121122121211112111222112111121111111111111111111", "positions_angstrom": [[4.026, 0.804, 6.182], [8.715, 4.71, 10.275], [7.85, 9.579, 5.335], [8.048, 6.118, 9.903], [6.425, 9.243, 6.093], [7.815, 1.216, 8.549], [9.622, 6.257, 6.011], [5.628, 2.714, 8.829], [4.817, 7.982, 10.89], [2.756, 2.535, 10.817], [3.301, 3.865, 13.86], [0.784, 2.546, 5.491], [5.471, 4.987, 5.542], [0.204, 5.222, 5.31], [9.85, 6.064, 7.629], [6.036, 7.785, 9.807], [6.986, 2.184, 9.509], [1.882, 9.519, 9.241], [6.724, 6.075, 7.603], [6.594, 6.378, 9.208], [10.235, 4.519, 9.717], [3.696, 3.695, 10.258], [0.836, 10.39, 13.441], [9.876, 7.841, 5.664], [8.093, 5.905, 5.501], [5.149, 6.968, 12.118], [2.8, 4.302, 5.43], [1.184, 4.244, 7.503], [9.195, 5.343, 13.352], [6.722, 1.323, 10.866], [1.365, 6.597, 9.034], [2.108, 1.745, 9.559], [5.765, 8.342, 14.299], [4.748, 4.04, 9.106], [5.583, 5.243, 9.744], [3.598, 0.368, 7.715], [8.024, 10.09, 8.459], [1.952, 7.946, 9.832], [7.61, 5.644, 13.44], [4.524, 2.376, 6.025], [1.084, 0.961, 5.794], [5.212, 10.276, 5.709], [9.383, 9.387, 5.905], [0.378, 7.853, 12.635], [2.348, 9.978, 12.993], [3.592, 1.458, 11.702], [1.238, 4.073, 5.891], [2.177, 0.593, 8.504], [4.113, 4.438, 7.682], [4.579, 0.468, 13.891], [6.049, 7.687, 5.694], [1.347, 7.821, 11.347], [2.629, 0.649, 5.313], [8.187, 9.714, 10.031], [7.953, 0.266, 11.291], [6.734, 9.429, 7.695], [9.28, 9.691, 7.51], [1.032, 0.646, 7.381], [7.869, 3.506, 9.676], [1.534, 3.262, 11.508], [3.524, 7.606, 10.016], [10.432, 10.447, 5.212], [4.257, 4.004, 6.125], [0.835, 7.856, 14.25], [10.085, 3.929, 13.788], [4.973, 7.056, 13.725], [9.953, 6.557, 12.539], [0.467, 5.274, 8.523], [3.802, 0.054, 12.523], [10.331, 9.411, 12.601], [0.424, 10.157, 15.024], [6.55, 6.152, 6.008], [5.047, 9.925, 22.954], [7.513, 8.506, 21.612], [2.497, 10.048, 23.068], [0.631, 6.861, 19.294], [7.351, 4.182, 16.098], [-0.259, 1.336, 21.016], [2.362, 2.878, 17.747], [10.02, 10.076, 23.11], [9.349, 1.502, 22.758], [1.421, 4.022, 16.136], [-0.298, 8.407, 21.016], [6.666, 1.838, 17.304], [9.116, 4.839, 22.625], [6.916, 6.964, 17.067], [8.889, 1.667, 18.525], [6.24, 3.668, 18.972], [4.154, 4.049, 16.918], [3.672, 2.954, 19.349], [2.608, 6.706, 22.995], [7.537, 4.654, 21.441], [3.441, 5.054, 15.409], [0.112, 3.165, 22.904], [7.982, 6.532, 23.085], [6.268, 10.11, 21.384], [9.472, 5.677, 15.104], [8.118, 8.897, 18.794], [4.884, 5.185, 20.935], [7.579, 10.518, 17.642], [5.077, 1.45, 21.149], [7.949, 3.407, 17.878], [3.752, 8.388, 22.506], [1.442, 3.161, 21.378], [6.003, 7.845, 18.616], [2.265, 8.415, 21.092], [1.153, 10.112, 21.461], [8.944, 4.36, 11.831], [3.804, 1.202, 22.758], [10.062, 8.561, 18.853], [5.072, 8.472, 20.718], [9.174, 8.181, 22.662], [-0.078, 6.591, 22.966], [3.957, 1.278, 17.295], [2.342, 4.953, 21.151], [2.226, 6.5, 16.224], [5.33, 1.892, 23.766], [5.254, 1.849, 18.888], [5.799, 9.48, 17.252], [8.199, 3.111, 23.466], [6.478, 6.48, 21.568], [4.376, 4.94, 18.961], [7.588, 1.022, 22.037], [3.13, 9.259, 15.791], [3.871, 5.089, 22.66], [10.312, 2.734, 12.166], [-0.146, 4.894, 21.085], [5.371, 5.816, 14.746], [6.93, 6.524, 19.659], [3.028, 3.166, 22.829], [0.611, 10.177, 19.337], [9.419, 2.326, 15.789], [9.214, 1.286, 11.408], [5.1, 6.918, 22.942], [2.282, 1.297, 21.237], [1.235, 6.616, 21.397], [0.833, 5.828, 17.598], [0.992, 1.398, 17.371], [5.56, 4.444, 23.446], [6.406, 0.239, 19.403], [7.43, 6.143, 15.417], [1.05, 2.833, 19.351], [4.626, 10.414, 15.94], [6.389, 2.959, 22.527], [-0.008, 7.716, 16.998], [7.231, 9.307, 14.159], [9.696, 4.514, 17.455], [3.38, 7.015, 14.003], [8.429, 8.223, 14.86], [6.94, 10.63, 15.356], [9.964, 8.64, 15.592], [0.067, 1.396, 19.108], [4.401, 6.771, 18.316], [2.353, 4.914, 18.46], [9.408, 10.034, 16.844], [0.656, 1.458, 13.377], [7.332, 2.268, 14.884], [7.539, 10.017, 12.626], [4.561, 9.47, 11.568], [5.058, 2.856, 13.62], [10.153, 4.0, 15.644], [2.373, 7.859, 15.143], [-0.138, 0.898, 16.197]]}, "run_times": ["melt and quench of 2 cells with the learned potential PET-MAD, 64 runs (163 atoms): 2,232 to 5,127 s each on 4 vCPUs (AMD EPYC, Intel Xeon).", "r²SCAN relaxation, 123 runs (163 atoms): 96 to 1,731 s each on 16 vCPUs (AMD EPYC, Intel Xeon).", "HSE06 single point, 3 runs (163 atoms): 412 to 767 s each on 16 vCPUs (AMD EPYC, Intel Xeon)."]}